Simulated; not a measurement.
{"formula": "KPbPtBr6", "space_group": "P1", "property": "refractive index and optical absorption", "method": {"name": "r²SCAN+rVV10 by independent particles, moved to HSE06's gap, without excitons, local fields, phonons or spin–orbit coupling", "program": "dft", "known_error": "We have no test on magnets, and in our tests on 54 other crystals with direct gaps over 1.2 eV, it missed the refractive index measured below the gap by 3% on average."}, "notes": ["In a magnet one shift for all transitions is crude, and those within an ion's own shell, which colour many such crystals, are missing. With Pb, spin–orbit coupling could lower the edge by anything from almost nothing to about 1.2 eV, and no value from this spectrum is corrected for that. If p, d or f levels of Pb and Pt form a band edge, spin–orbit coupling mixes them, which can brighten a weak or forbidden transition, though not one that parity forbids.", "Spin–orbit coupling, which is left out, may change the gap and this spectrum.", "The onsets share the error of HSE06's gap. In our one test on a magnet of a 4d or 5d metal HSE06's gap was about 2 eV wider than the measured one, and in 44 magnetic insulators of 3d metals it missed by 0.7 eV on average.", "The remaining notes are on the crystal's structure and ground state.", "Without a U, the gap in r²SCAN+rVV10 of a compound with moments on an open d shell can be several times too narrow.", "The magnetic orders were compared without spin–orbit coupling, which is strong on Pt, and can change which is lowest.", "r²SCAN+rVV10 can choose the wrong magnetic order, or give one to a crystal that really has none."], "caution": "Some of these results are doubtful; see the notes after them.", "structure": {"cell": {"a": 6.328, "b": 7.086, "c": 7.26, "alpha": 61.73, "beta": 69.66, "gamma": 79.57}, "sites": [["K", "1a", 0, 0, 0], ["Pb", "1a", 0.294, 0.3414, 0.2252], ["Pt", "1a", 0.1859, 0.6677, 0.6031], ["Br", "1a", 0.413, 0.3398, 0.6196], ["Br", "1a", 0.418, 0.7478, 0.7693], ["Br", "1a", 0.4524, 0.9216, 0.1821], ["Br", "1a", 0.9053, 0.4452, 0.0353], ["Br", "1a", 0.945, 0.5731, 0.456], ["Br", "1a", 0.9537, 0.9997, 0.5707]], "relaxed_in": "r²SCAN+rVV10", "starting_structure": "a calculated one from the Alexandria database"}, "values": {"refractive_index_at_long_wavelengths": 2.27, "electronic_permittivity": 5.15, "refractive_index_at_589_nm": 2.46, "refractive_index_at_589_nm_by_polarisation": {"nearly perpendicular to the bc plane": 2.38, "at 4° from b": 2.45, "nearly perpendicular to the ab plane": 2.55}, "birefringence_at_long_wavelengths": 0.099, "birefringence_at_589_nm": 0.169, "abbe_number": null, "onset_of_direct_absorption_at_1_per_μm_eV": 1.69, "onset_above_band_gap_eV": 0.2, "onset_of_direct_absorption_at_10_per_μm_eV": 2.89, "direct_absorption_at_589_nm_per_μm": 1.5, "efficiency_of_an_ideal_solar_cell_0.5_μm_thick_by_direct_absorption_percent": 20.7}, "ground_state": {"method": "r²SCAN+rVV10", "program": "dft", "energy_above_hull_meV_per_atom": 69, "magnetic_order": "antiferromagnetic"}, "notes_on_the_results": {"notes": ["Every transition is moved up by 0.78 eV, which makes the least direct gap 1.65 eV, as in HSE06. The band gap in HSE06 is 1.49 eV, and without phonons nothing is absorbed between the two.", "The transition across r²SCAN+rVV10's least direct gap is forbidden or nearly so: its Kane energy 2|p|²/m is under 0.01 eV. The first transition at that point whose mean Kane energy is 1 eV or more lies 2.55 eV higher.", "The polarisations' onsets lie close together: their spread, from where one reaches 1 per μm to where all do, is 0.04 eV.", "Up to 9 eV, the mean ε₂, smoothed by 0.1 eV, has peaks of 0.97 at 1.8 eV, 3.5 at 3.9 eV and 7.4 at 5.6 eV.", "Light of 589 nm lies above the direct gap, so the index there is the real part of a complex one, which we haven't tested and which can change fast with the wavelength. The mean index rises by 0.3162 from 656 to 486 nm, for an Abbe number of 4.6, which doesn't count, since the crystal absorbs at or near those wavelengths.", "The mean indices, the absorption, its onsets and the efficiency are from n and k averaged over the three principal polarisations, whose permittivities are the eigenvalues of the complex tensor. The electronic permittivity is the mean of those eigenvalues in the static limit, and so needn't be the mean index squared. At 589 nm the three polarisations have indices of 2.38, 2.44 and 2.55, and coefficients 4πk/λ of 0.91, 0.48 and 3.1 per μm. Where the polarisations differ much, a real film or powder can be far from their mean, depending on its grains' size and orientation.", "Sunlight (AM1.5G) offers 29.3 mA/cm² above the band gap of 1.49 eV, of which a film 500 nm thick on a mirror, with no reflection at its front, absorbs 19.0 by direct transitions. With only the radiative loss of a perfect absorber with that gap, a film's efficiency would be 20.7%."]}, "run_times": {"this_property": ["HSE06 single point with band energies (18 atoms, 18 k-points, bands at 7 k-points, spin-polarised): 96 s on 32 vCPUs (Intel Xeon).", "r²SCAN+rVV10 single point with independent-particle optics (18 atoms, 90 k-points, 45-point k-mesh for the optics, 188 bands, k·p interpolation between the k-points, spin-polarised): 3.8 min on 16 vCPUs (Intel Xeon).", "r²SCAN+rVV10 single point with independent-particle optics (18 atoms, 90 k-points, 1 k-point for the optics, 39 empty bands, spin-polarised): 3.0 min on 16 vCPUs (Intel Xeon).", "Together these used 2.7 vCPU-hours."]}}